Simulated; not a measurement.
{"formula": "Cu2SO4", "space_group": "Fddd", "property": "Bader charges", "method": {"name": "r²SCAN+rVV10, with Bader's analysis of the density", "program": "our DFT code", "known_error": "In our tests on over 100 crystals, our DFT code's and VASP's mean charges of an element differed by 0.01 e in the median, and by about 0.3 e at most, in perchlorates, where our DFT code's match a calculation with all the electrons."}, "notes": ["A Bader charge is not an oxidation state: in a salt it's usually smaller, and in an alloy it also counts how the atoms share the space.", "Our own script averages the atoms' charges, and gives any maximum of the density on a bond between two like atoms of a non-metal or metalloid to those atoms.", "The remaining notes are on the crystal's structure and ground state.", "r²SCAN binds monovalent Cu in oxides too weakly against divalent Cu and the metal, by about 0.1 eV for each Cu atom in our test against measurement. So it makes Cu₂O unstable against CuO and Cu, though the real one is stable.", "r²SCAN+rVV10 puts Cu's and Ag's filled d levels too high, so such a compound's gap is typically 0.8 to 1.5 eV too narrow, and can close."], "structure": {"origin_choice": 2, "cell": {"a": 4.298, "b": 10.917, "c": 14.481}, "sites": [["Cu", "16g", 0.125, 0.125, 0.4303], ["S", "8a", 0.125, 0.125, 0.125], ["O", "32h", 0.0709, 0.2971, 0.4355]], "relaxed_in": "r²SCAN+rVV10", "starting_structure": "a calculated one from the Materials Project"}, "values": {"mean_charges_e": {"Cu": 0.72, "S": 4.06, "O": -1.38}, "mean_basin_volumes_Å3": {"Cu": 14.0, "S": 3.5, "O": 13.3}}, "ground_state": {"method": "r²SCAN+rVV10", "program": "our DFT code", "energy_above_hull_meV_per_atom": 86, "magnetic_order": "none"}, "run_times": {"this_property": ["Our DFT code, r²SCAN+rVV10 single point with Bader charges (14 atoms, 240 k-points): 30 s on 4 vCPUs (AMD EPYC)."]}}